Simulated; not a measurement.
{"formula": "Li2PbGeSe2S2", "space_group": "C2", "property": "band gap", "method": {"name": "HSE06, without phonons or spin–orbit coupling, but for the values that name the coupling", "program": "dft", "known_error": "In our tests on 56 compounds of Tl, Pb or Bi, HSE06 without spin–orbit coupling missed the measured gap by 0.5 eV on average, and was usually too wide."}, "notes": ["HSE06's band edges were sought on its k-mesh, at points where the ground state's bands lie at or near their edges, and where its own levels pointed to a narrower gap. So a place that symmetry doesn't fix is usually taken from those bands, and is only rough.", "The change that spin–orbit coupling makes to the gap is from HSE06 made self-consistent with it.", "In our tests on 16 gaps under 4 eV, HSE06 with the coupling was 0.2 eV narrower than measured on average, and it can be 1 eV narrower in an ionic crystal.", "Coordinates of k are in the reciprocal axes of the conventional cell."], "structure": {"cell": {"a": 10.445, "b": 6.706, "c": 6.662, "beta": 128.58}, "sites": [["Li", "4c", 0.2513, 0, 0.2687], ["Pb", "2a", 0, 0.4678, 0], ["Ge", "2b", 0, 0.0199, 0.5], ["Se", "4c", 0.166, 0.8117, 0.8612], ["S", "4c", 0.1523, 0.2091, 0.4482]], "relaxed_in": "r²SCAN", "starting_structure": "a calculated one from the Open Quantum Materials Database"}, "values": {"band_gap_eV": 2.55, "gap_type": "indirect", "valence_top_at": "zone-boundary point k = (1, 0, −0.5)", "conduction_bottom_at": "near k = (0.33, 0.27, 0.27)", "least_direct_gap_eV": 2.72, "least_direct_gap_at": "near k = (0.56, 0, −0.72)", "band_gap_with_spin_orbit_eV": 1.83, "least_direct_gap_with_spin_orbit_eV": 2.02}, "ground_state": {"method": "r²SCAN", "program": "dft", "energy_above_hull_meV_per_atom": 13, "band_gap_eV": 2.17, "band_gap_with_spin_orbit_eV": 1.52, "magnetic_order": "none"}, "run_times": {"this_property": ["HSE06 single point with band energies, 2 runs (8 atoms): 20 s (3×3×3 k-mesh, bands at 5 k-points) and 23 s (60 k-points, bands at 7 k-points) on 16 vCPUs (Intel Xeon).", "HSE06+SOC single point with band energies (8 atoms, 3×3×3 k-mesh, bands at 5 k-points): 97 s on 16 vCPUs (Intel Xeon).", "Together these used 37 vCPU-minutes."]}}